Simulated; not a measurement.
{"formula": "Mn2Sb", "space_group": "P4/nmm", "property": "relaxed structure and ground state", "method": {"name": "RPBE", "program": "dft", "in_general": "The crystal is relaxed with density functional theory in a plane-wave PAW code, using RPBE, a GGA functional, with spin. DFT starts from a learned potential's guess (PET-MAD or PET-OMat) where that lies near the starting structure, and from the starting structure too where the guess goes far. A few collinear magnetic orders are tried wherever a moment survives, and the relaxation keeps the starting symmetry unless such an order lowers it. All this is at 0 K, for perfectly ordered crystals, without zero-point energy, spin–orbit coupling, a Hubbard U or long-range dispersion forces."}, "structure": {"origin_choice": 2, "cell": {"a": 4, "c": 6.583}, "sites": [["Mn", "2a", 0.75, 0.25, 0], ["Mn", "2c", 0.25, 0.25, 0.2806], ["Sb", "2c", 0.25, 0.25, 0.7093]], "relaxed_in": "RPBE", "starting_structure": "a measured one from the Crystallography Open Database", "before_relaxation": {"space_group": "P4/nmm", "origin_choice": 2, "cell": {"a": 4.078, "c": 6.557}, "sites": [["Mn", "2a", 0.75, 0.25, 0], ["Mn", "2c", 0.25, 0.25, 0.2897], ["Sb", "2c", 0.25, 0.25, 0.7207]]}}, "values": {"volume_Å3_per_atom": 17.55, "density_g_per_cm3": 7.3, "formation_energy_eV_per_atom": -0.01, "band_gap_eV": 0.0, "magnetic_order": "ferrimagnetic", "net_spin_moment_μB_per_formula_unit": 1.21, "largest_atomic_spin_moment_μB": 3.64}, "measured": ["Measured at an unlisted temperature: a = 4.078 Å and c = 6.557 Å (Zeitschrift für Kristallographie 171, 23, 1985; COD 9008320). The relaxed volume is 3.4% smaller. In the measured cell, the relaxed fractional coordinates put every atom within 0.08 Å of its measured place."], "notes_on_the_results": {"notes": ["Relaxed Mn₂Sb: space group P4/nmm, 6 atoms in the primitive cell, 17.55 Å³ per atom, 7.30 g/cm³", "Neighbours: Mn1 has 8 Mn (4 at 2.72 and 4 at 2.83 Å) and 4 Sb at 2.77 Å [cuboctahedron]. Mn2 has 4 Mn at 2.72 Å and 5 Sb (1 at 2.82 and 4 at 2.83 Å). Sb has 9 Mn (4 at 2.77, 1 at 2.82 and 4 at 2.83 Å). The shortest Sb–Sb distance is 3.95 Å.", "Formation energy: −0.010 eV per atom, from α-Mn (space group I-43m, taken as ferrimagnetic, unlike the real metal) and rhombohedral Sb (space group R-3m).", "Magnetism: ferrimagnetic, with a net moment of 1.21 μB per formula unit (μ₀M = 0.267 T). Spins are opposed in all of the Mn1–Mn2 pairs at 2.72 Å and in none of the Mn1–Mn1 pairs at 2.83 Å. The moments within atomic spheres, whose radii are about 0.4 of each atom's shortest bond and so grow with it, are Mn1 −2.56, Mn2 3.64 μB.", "This is the lowest state found from 20 collinear starts. On one structure close to the final one, rougher runs with fewer k-points give the states these energies in meV per Mn, by the share of pairs that are opposed: this order (all of Mn1–Mn2 at 2.72 Å and none of Mn2–Mn2 at 4.04 Å), −129; all of Mn1–Mn2 at 2.72 Å and all of Mn2–Mn2 at 4.04 Å, −100; half of Mn1–Mn2 at 2.72 Å and half of Mn2–Mn2 at 4.04 Å, −24; parallel, 0. With each relaxed and with the full k-points, this state lies 109 meV per Mn below parallel spins. The list leaves out further states, from −13.9 up.", "Band gap (RPBE): none, so it is a metal. The density of states at the Fermi level, averaged over about 0.1 eV, is 0.64 per eV per atom. Its spin polarisation is 33%, in favour of the majority spin."]}, "run_times": {"this_calculation": ["RPBE single point, 25 runs (spin-polarised): from 4 s (6 atoms, 96 k-points) to 16 s (12 atoms, 147 k-points, light settings) on 4 vCPUs (AMD EPYC), summing to 3.6 min.", "RPBE relaxation, 2 runs (6 atoms, 384 k-points, spin-polarised): 16 s (8 steps) and 17 s (9 steps) on 4 vCPUs (AMD EPYC).", "RPBE relaxation (12 atoms, 168 k-points, spin-polarised, 8 steps): 11 s on 16 vCPUs (AMD EPYC).", "RPBE single point with band energies (6 atoms, 810 k-points, bands at 205 k-points, spin-polarised): 13 s on 4 vCPUs (AMD EPYC).", "Together these used 21 vCPU-minutes."]}}